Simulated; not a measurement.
{"formula": "Mg3CdI8", "space_group": "R-3m", "property": "Bader charges", "method": {"name": "r²SCAN+rVV10, with Bader's analysis of the density", "program": "our DFT code", "known_error": "In our tests on over 100 crystals, our DFT code's and VASP's mean charges of an element differed by 0.01 e in the median, and by about 0.3 e at most, in perchlorates, where our DFT code's match a calculation with all the electrons."}, "notes": ["Sites are numbered by element in the order of the structure's list, and are given only where an element's atoms differ by 0.05 e or more.", "A Bader charge is not an oxidation state: in a salt it's usually smaller, and in an alloy it also counts how the atoms share the space.", "Our own script averages the atoms' charges, and gives any maximum of the density on a bond between two like atoms of a non-metal or metalloid to those atoms.", "The values leave out spin–orbit coupling.", "The remaining notes are on the crystal's structure and ground state.", "The gap of a halide in r²SCAN+rVV10 is typically 25 to 35% too narrow, by our tests.", "With spin–orbit coupling a gap in r²SCAN+rVV10 is usually too narrow, so it needn't be nearer the real one than the gap without."], "values": {"mean_charges_e": {"Mg": 1.68, "Cd": 0.9, "I": -0.74}, "charges_of_unlike_sites_e": {"I1": -0.84, "I2": -0.71}, "mean_basin_volumes_Å3": {"Mg": 6.5, "Cd": 18.3, "I": 47.3}}, "structure": {"cell": {"a": 8.361, "c": 20.726}, "sites": [["Mg", "9d", 0.5, 0, 0.5], ["Cd", "3b", 0, 0, 0.5], ["I", "6c", 0, 0, 0.2471], ["I", "18h", 0.1637, 0.8363, 0.0853]], "relaxed_in": "r²SCAN+rVV10", "starting_structure": "a calculated one from the Alexandria database"}, "ground_state": {"method": "r²SCAN+rVV10", "program": "our DFT code", "energy_above_hull_meV_per_atom": 3, "magnetic_order": "none"}, "run_times": {"this_property": ["Our DFT code, r²SCAN+rVV10 single point with Bader charges (12 atoms, 98 k-points): 41 s on 4 vCPUs (Intel Xeon)."]}}